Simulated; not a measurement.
{"formula": "Sc2MgAg", "space_group": "P4mm", "property": "magnetic ground state among collinear orders", "method": {"name": "r²SCAN", "program": "dft", "known_error": "On metals with no moment on V to Ni or in an f shell in our tests, it told rightly whether a magnet has a net moment or is an antiferromagnet in 4 of 7, gave moments to 7 of 18 that have no magnetic order, and made weak magnets' moments several times too large. Its competing phases and elements may have used any of our builds. Put on one zero, their energies agreed within 0.13 meV per atom in nine of ten, but about one magnetic run in fifty ended in another state."}, "notes": ["The moments are spins alone, and a site's is that within a sphere whose radius is about 0.4 of its atom's shortest bond.", "A label such as Sc1 counts that element's sites, in the structure's order.", "r²SCAN can give a metal moments that are too large, or that the real one lacks, and can choose the wrong order."], "caution": "Some of these results are doubtful; see the notes after them.", "structure": {"cell": {"a": 3.493, "c": 7.033}, "sites": [["Sc", "1a", 0, 0, 0], ["Sc", "1b", 0.5, 0.5, 0.2835], ["Mg", "1a", 0, 0, 0.5557], ["Ag", "1b", 0.5, 0.5, 0.7703]], "relaxed_in": "r²SCAN", "starting_structure": "a calculated one from the Alexandria database"}, "values": {"magnetic_order": "antiferromagnetic", "kind_of_order_is_decided_in_this_method": true, "net_moment_μB_per_formula_unit": 0.0, "site_moments_μB": {"Sc1": [0.41, -0.41], "Sc2": [0.49, -0.49]}, "list_of_orders": [{"order": "the ground state's order (spins opposed in none of the Sc1–Sc2 pairs at 3.20 Å, all at 5.75 Å and all of the Sc1–Sc1 pairs at 7.29 Å)", "energy_meV_per_magnetic_atom": -4.1}, {"order": "parallel spins", "energy_meV_per_magnetic_atom": 0}, {"order": "spins opposed in 1/4 of the Sc1–Sc2 pairs at 3.20 Å, 3/4 at 5.75 Å and all of the Sc1–Sc1 pairs at 7.29 Å", "energy_meV_per_magnetic_atom": 14.6}]}, "ground_state": {"method": "r²SCAN", "program": "dft", "energy_above_hull_meV_per_atom": 23}, "notes_on_the_results": {"notes": ["By their coarse meshes of k-points, the list's energies can be several meV off.", "Another structure of this formula, one from Alexandria in space group P4/mmm, lies 12 meV per atom below the crystal.", "Spins are parallel out to 4.94 Å, and opposed in all of the Sc1–Sc2 pairs at 5.61 Å and in none at 5.87 Å. The spins form (001) layers 2.0 to 5.0 Å apart, two up and two down.", "This is the lowest state found from 13 collinear starts. The list's distances and energies, per Sc, are from rougher runs with fewer k-points, on the structure relaxed from parallel spins. With the two compared states relaxed and with the full k-points, this state lies 8.7 meV per Sc below parallel spins. The list leaves out further states, from +21 up."]}}